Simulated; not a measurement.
{"formula": "RbPuGeTe3", "space_group": "P2_1/m", "property": "refractive index and optical absorption", "method": {"name": "r²SCAN+rVV10 by independent particles, moved to HSE06's gap, without excitons, local fields, phonons or spin–orbit coupling", "program": "dft", "known_error": "We have no test on magnets, and in our tests on 54 other crystals with direct gaps over 1.2 eV, it missed the refractive index measured below the gap by 3% on average."}, "notes": ["Spin–orbit coupling, which is left out, splits a partly filled f shell, and may change the gap and this spectrum markedly.", "The onsets share the error of HSE06's gap. We have no test on such magnets, and in our tests on four magnetic dioxides of actinides HSE06 missed the measured gap by 0.3 eV on average.", "Coordinates of k are in the reciprocal axes of the conventional cell.", "The remaining notes are on the crystal's structure and ground state.", "A partly filled 5f shell has several states in r²SCAN, and a calculation can end in one that is up to 0.1 eV per atom above the lowest, with another gap and another ranking of the magnetic orders.", "With moments on an open 5f shell, the gap in r²SCAN+rVV10 was typically one to two thirds of HSE06's in our tests, both without spin–orbit coupling, which may narrow them.", "With spin–orbit coupling a gap in r²SCAN+rVV10 is usually too narrow, so it needn't be nearer the real one than the gap without.", "r²SCAN+rVV10 can choose the wrong magnetic order, or give one to a crystal that really has none."], "caution": "Some of these results are doubtful; see the notes after them.", "structure": {"cell": {"a": 9.275, "b": 4.315, "c": 11.945, "beta": 110.2}, "sites": [["Rb", "2e", 0.2322, 0.25, 0.2846], ["Pu", "2e", 0.6318, 0.25, 0.1628], ["Ge", "2e", 0.1203, 0.25, 0.5515], ["Te", "2e", 0.107, 0.25, 0.7706], ["Te", "2e", 0.6257, 0.25, 0.8989], ["Te", "2e", 0.6724, 0.25, 0.4365]], "relaxed_in": "r²SCAN+rVV10", "starting_structure": "a calculated one from the Alexandria database"}, "values": {"refractive_index_at_long_wavelengths": 2.84, "electronic_permittivity": 8.06, "refractive_index_at_589_nm": 3.12, "refractive_index_at_589_nm_by_polarisation": {"at 17° from c": 2.78, "at 38° from a": 3.13, "along b": 3.45}, "birefringence_at_long_wavelengths": 0.59, "birefringence_at_589_nm": 0.668, "abbe_number": null, "onset_of_direct_absorption_at_1_per_μm_eV": 1.34, "onset_above_band_gap_eV": 0.28, "onset_of_direct_absorption_at_10_per_μm_eV": 1.99, "direct_absorption_at_589_nm_per_μm": 10, "efficiency_of_an_ideal_solar_cell_0.5_μm_thick_by_direct_absorption_percent": 25.4}, "ground_state": {"method": "r²SCAN+rVV10", "program": "dft", "energy_above_hull_meV_per_atom": 38, "magnetic_order": "ferromagnetic", "kind_of_order_is_decided_in_this_method": false}, "notes_on_the_results": {"notes": ["Every transition is moved up by 0.58 eV, which makes the least direct gap 1.13 eV, as in HSE06. The band gap in HSE06 is 1.07 eV, and without phonons nothing is absorbed between the two.", "The transition across r²SCAN+rVV10's least direct gap, at the zone-boundary point k = (0, 0, 0.5), is weak: its Kane energy 2|p|²/m is 0.08 eV, as a mean over polarisations. The first transition at that point whose mean Kane energy is 1 eV or more lies 0.76 eV higher.", "Some polarisation reaches 1 per μm at 1.31 eV, and at 1.63 eV all of them do, a spread of 0.32 eV. The first polarisation lies along b and the last at 26° from a, 90° apart.", "Up to 8 eV, the mean ε₂, smoothed by 0.1 eV, has peaks of 8.8 at 4.3 eV and 7.0 at 6.9 eV.", "Light of 589 nm lies above the direct gap, so the index there is the real part of a complex one, which we haven't tested and which can change fast with the wavelength. The mean index rises by 0.0993 from 656 to 486 nm, for an Abbe number of 21.3, which doesn't count, since the crystal absorbs at or near those wavelengths.", "Sunlight (AM1.5G) offers 45.0 mA/cm² above the band gap of 1.07 eV, of which a film 500 nm thick on a mirror, with no reflection at its front, absorbs 36.0 by direct transitions. With only the radiative loss of a perfect absorber with that gap, a film's efficiency would be 25.4%. That is as uncertain as the absorption near the edge.", "The shift exceeds the gap that it corrects, so the strength of the absorption near the edge is uncertain. Where that absorption is strong, the index is uncertain too, even at long wavelengths. In a magnet one shift for all transitions is crude, and those within an ion's own shell, which colour many such crystals, are missing. With Pu, spin–orbit coupling could lower the edge by anything from almost nothing to about 1.2 eV, and no value from this spectrum is corrected for that. If p, d or f levels of Pu and Te form a band edge, spin–orbit coupling mixes them, which can brighten a weak or forbidden transition, though not one that parity forbids, and can shrink the spread between polarisations. r²SCAN+rVV10 misplaces the f levels of Pu, so the transitions from or to them are unreliable.", "The remaining notes are on the crystal's structure and ground state.", "The ground state's moments on plutonium are the spins alone, without the orbital moments that spin–orbit coupling brings. The real moments on plutonium, and their order, may be quite different, or they may vanish.", "The magnetic order is undecided, since the lowest states are too close to rank with confidence."]}, "run_times": {"this_property": ["HSE06 single point with band energies, 2 runs (12 atoms, 18 k-points, bands at 9 k-points, spin-polarised): 36 to 75 min each on 16 vCPUs (Intel Xeon).", "PBEsol+U single point, 2 runs (12 atoms, 8 k-points, spin-polarised): 28 to 94 s each on 4 vCPUs (Intel Xeon).", "PBEsol+U search for the lowest filling of the orbitals (12 atoms, 8 k-points, spin-polarised, light settings): 7.9 min on 4 vCPUs (Intel Xeon).", "r²SCAN+rVV10 single point with independent-particle optics, 2 runs (12 atoms, 128 k-points, spin-polarised): 1.9 min (1 k-point for the optics, 45 empty bands) and 41 min (100 empty bands, k·p interpolation between the k-points) on 16 vCPUs.", "Together these used 42 vCPU-hours."]}}